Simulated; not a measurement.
{"formula": "Rb2Cu2NiF6", "space_group": "C2/m", "property": "band gap", "method": {"name": "HSE06, without phonons or spin–orbit coupling", "program": "dft", "known_error": "In our tests on 44 magnetic insulators of 3d metals, HSE06 missed the measured gap, mostly an edge of absorption, by 0.7 eV on average, and was usually too wide."}, "notes": ["Whether the gap is direct is judged in the zone of the magnetic cell, which is twice as large as the crystal's primitive cell and folds its bands.", "Excitations within a partly filled d shell can absorb light far below this gap.", "The remaining notes are on the crystal's structure and ground state.", "r²SCAN+U can choose the wrong magnetic order, or give one to a crystal that really has none."], "values": {"band_gap_eV": 3.35, "gap_type": "indirect", "least_direct_gap_eV": 3.41, "sizes_of_the_largest_moments_within_atomic_spheres_μB": {"Ni": 1.75}}, "structure": {"cell": {"a": 10.168, "b": 6.351, "c": 5.934, "beta": 116.09}, "sites": [["Rb", "4i", 0.2167, 0, 0.6698], ["Cu", "4i", 0.4558, 0, 0.261], ["Ni", "2a", 0, 0, 0], ["F", "4i", 0.2198, 0, 0.1782], ["F", "8j", -0.0037, 0.2158, 0.2474]], "relaxed_in": "r²SCAN+U (U = 2.4 eV on Ni)", "starting_structure": "a calculated one from the Alexandria database"}, "ground_state": {"method": "r²SCAN+U", "program": "dft", "energy_above_hull_meV_per_atom": 179, "band_gap_eV": 1.91, "magnetic_order": "antiferromagnetic"}, "run_times": {"this_property": ["HSE06 single point with band energies (22 atoms, 24 k-points, bands at 4 k-points, spin-polarised): 50 s on 16 vCPUs (Intel Xeon)."]}}